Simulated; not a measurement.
{"formula": "Rb3CeY2S6", "space_group": "C2/m", "property": "band gap", "method": {"name": "HSE06, without phonons or spin–orbit coupling", "program": "dft", "known_error": "We have no test on such magnets, and in our tests on 44 magnetic insulators of 3d metals HSE06 missed the measured gap by 0.7 eV on average."}, "notes": ["Coordinates of k are in the reciprocal axes of the conventional cell.", "The remaining notes are on the crystal's structure and ground state.", "r²SCAN leaves the 4f electron of trivalent Ce at the Fermi level, which can make an insulator a metal. A partly filled 4f shell has several states in r²SCAN, and a calculation can end in one that is up to 0.1 eV per atom above the lowest.", "r²SCAN+rVV10 can choose the wrong magnetic order, or give one to a crystal that really has none."], "caution": "The crystal's structure or ground state is in some doubt; see the notes after the results.", "structure": {"cell": {"a": 7.125, "b": 12.339, "c": 7.967, "beta": 107.36}, "sites": [["Rb", "2a", 0, 0, 0], ["Rb", "4g", 0, 0.3354, 0], ["Ce", "2d", 0, 0.5, 0.5], ["Y", "4h", 0, 0.1669, 0.5], ["S", "4i", 0.2222, 0, 0.6951], ["S", "8j", 0.2369, 0.3286, 0.6959]], "relaxed_in": "r²SCAN+rVV10", "starting_structure": "a calculated one from the Alexandria database"}, "values": {"band_gap_eV": 2.95, "gap_type": "direct", "valence_top_at": "zone-boundary point k = (0, 1, 0)", "conduction_bottom_at": "zone-boundary point k = (0, 1, 0)", "least_direct_gap_eV": 2.95}, "ground_state": {"method": "r²SCAN+rVV10", "program": "dft", "energy_above_hull_meV_per_atom": 4, "band_gap_eV": 0.76, "magnetic_order": "ferromagnetic", "kind_of_order_is_decided_in_this_method": false}, "notes_on_the_results": {"notes": ["Both edges belong to the majority spin.", "The remaining notes are on the crystal's structure and ground state.", "The magnetic order is undecided, since the lowest states are too close to rank with confidence. The spins lie 7.1 Å or more apart and hardly couple, so they would be paramagnetic at all but the lowest temperatures."]}, "run_times": {"this_property": ["HSE06 single point with band energies (12 atoms, 3×3×3 k-mesh, bands at 5 k-points, spin-polarised): 3.2 min on 16 vCPUs (Intel Xeon)."]}}